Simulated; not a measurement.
{"formula": "Sr2ZnAsP", "space_group": "Cmc2_1", "property": "spin–orbit splittings at the band edges", "method": {"name": "r²SCAN with spin–orbit coupling", "program": "dft", "known_error": "In our tests on 11 semiconductors with no atom heavier than tellurium, r²SCAN's split-off energies were typically 5% under the measured ones (in Carrier and Wei, arXiv:cond-mat/0403409), while its gaps are usually too narrow, and its spin splittings have had only one test against measurement (Sakano et al., arXiv:1205.3005)."}, "notes": ["The bands, and so the gap, were made self-consistent with spin–orbit coupling, with no atom moved."], "caution": "The crystal's structure or ground state is in some doubt; see the notes after the results.", "structure": {"cell": {"a": 4.272, "b": 16.475, "c": 7.34}, "sites": [["Sr", "4a", 0, 0.0316, 0], ["Sr", "4a", 0, 0.2026, 0.3164], ["Zn", "4a", 0, 0.4063, 0.1376], ["As", "4a", 0, 0.1667, 0.7267], ["P", "4a", 0, 0.4394, 0.7967]], "relaxed_in": "r²SCAN+rVV10", "starting_structure": "a calculated one from the Open Quantum Materials Database"}, "values": {"r²SCAN_gap_without_the_coupling_eV": 1.13, "r²SCAN_gap_with_the_coupling_eV": 1.11, "valence_top_at": "Γ", "conduction_bottom_at": "Γ", "valence_split_off_energy_eV": 0.13, "valence_spin_splitting_meV": 0, "valence_spin_splitting_coefficient_α_eV_Å": 0.07, "conduction_spin_splitting_meV": 0, "conduction_spin_splitting_coefficient_α_eV_Å": "under 0.05"}, "ground_state": {"method": "r²SCAN+rVV10", "program": "dft", "energy_above_hull_meV_per_atom": 9, "magnetic_order": "none"}, "notes_on_the_results": {"notes": ["Without the coupling, the valence edge at Γ has three levels within 229 meV. With it, the second pair of levels there lies 153 meV lower than the first, and the third 275 meV lower. That fits one threefold level which the crystal field has split, with a split-off energy of 125 meV, though the levels' orbitals weren't examined.", "Without the coupling, the conduction edge isn't a threefold level that lies clear of the other bands, so it gets no split-off energy.", "Spins at the valence edge: the band's two branches lie within 1 meV of each other. Near Γ they part by 2αk, with a linear coefficient α of 0.07 eV Å across [0 0 1] and next to nothing along it. The spins turn the opposite way to k as k goes round the point, in Dresselhaus's pattern. Their component along any one axis makes up at most 59% of their squared length, with each direction of k weighted by its splitting squared. Rashba's pattern makes up 1% of the spins' squared length, with the same weights.", "Spins at the conduction edge: the band's two branches lie within 1 meV of each other. Near Γ they have no splitting that is linear in k, or one with a coefficient under 0.05 eV Å. The fit gives about 0.024, which is too small to be resolved here.", "The remaining notes are on the crystal's structure and ground state.", "Another structure of this formula, one from OQMD in space group Cmc2_1 too but with its atoms arranged differently, lies 9 meV per atom below the crystal.", "At its size, the gap in r²SCAN+rVV10 is typically 20 to 40% too narrow, by our tests, and can be under half the real one."]}, "run_times": {"this_property": ["r²SCAN single point, 2 runs (10 atoms): 12 s (40 k-points) and 18 s (160 k-points) on 4 vCPUs (AMD EPYC).", "r²SCAN single point with band energies, 2 runs (10 atoms, 40 k-points): 11 s (bands at 8 k-points) and 24 s (bands at 66 k-points) on 4 vCPUs (AMD EPYC).", "r²SCAN+SOC single point with band energies (10 atoms, 40 k-points, with a search for the band edges over many further k-points): 41 s on 16 vCPUs (AMD EPYC).", "Together these used 15 vCPU-minutes."]}}